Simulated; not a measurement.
{"formula": "Ag2CdSiTeS3", "space_group": "Cm", "property": "surface energy and band edges", "of": {"face": "(1 1 1)", "terminations": ["half a plane of Ag, with S at 0.90 Å beneath it as cut", "half a plane of Ag, with S at 0.32 Å beneath it as cut"]}, "method": {"name": "r²SCAN on a slab", "program": "dft"}, "notes": ["The cut leaves half of one plane on each side, and a face that ends in a whole plane can have very different values.", "The cut breaks 5.9 Ag–S (2.55 to 2.56 Å), 1.7 Cd–S (2.61 Å), 1.7 Si–Te (2.52 Å) and 0.8 Ag–Te (2.82 Å) bonds per nm², besides 0.8 Ag–Ag (3.31 Å) contacts, for the two new faces together.", "The slab's two sides differ, so its energy and stress are their means, and any pair of numbers is in the order of the terminations.", "The slab is bare and stoichiometric. A learned potential (PET-OMat) chose its cut.", "The values leave out spin–orbit coupling.", "The remaining notes are on the crystal's structure and ground state.", "r²SCAN puts Cu's and Ag's filled d levels too high, so such a compound's gap is typically 0.6 to 1.1 eV too narrow, and can close."], "caution": "Some of these results are doubtful; see the notes after them.", "values": {"mean_surface_energy_J_per_m2": null, "ionisation_energy_eV": null, "electron_affinity_eV": null}, "structure": {"cell": {"a": 8.236, "b": 7.94, "c": 7.135, "beta": 123.92}, "sites": [["Ag", "4b", 0, 0.2085, 0], ["Cd", "2a", 0.4714, 0, 0.4702], ["Si", "2a", 0.9532, 0, 0.4617], ["Te", "2a", 0.3198, 0, 0.7367], ["S", "2a", 0.8454, 0, 0.6725], ["S", "4b", 0.3625, 0.2832, 0.2453]], "relaxed_in": "r²SCAN", "starting_structure": "a calculated one from the Open Quantum Materials Database", "slab": {"atoms": 96, "thickness_A": 19.6, "surface_cell": {"a": 10.67, "b": 11.44, "gamma": 104.3}}}, "ground_state": {"method": "r²SCAN", "program": "dft", "energy_above_hull_meV_per_atom": 72, "magnetic_order": "none"}, "notes_on_the_results": {"notes": ["As cut, the slab has an electric field inside, from a polar cut or from charge that passes between its sides, and it wasn't relaxed. Another termination of this face needn't have one. Such a field tilts a slab's levels, and makes its energy depend on its thickness. So its figures are unreliable, and none is given as a value."], "on_the_method": {"known_error": "None applies, since it gives no value."}}, "run_times": {"this_property": ["The learned potential PET-OMat, first guess at the structure, which DFT may not use (8 atoms): 8 s on 4 vCPUs (AMD EPYC).", "The learned potential PET-OMat, screening and relaxations of candidate slabs, 4 runs (at most 128 atoms): from 52 s (1 face) to 3.1 min (13 faces) on 16 vCPUs, summing to 7.0 min.", "r²SCAN single point, 25 runs: from 14 s (48 atoms, 6 k-points, cell with vacuum) to 8.9 min (96 atoms, 30 k-points, cell with vacuum) on 16 vCPUs, summing to 39 min.", "r²SCAN single point, 3 runs: from 13 s (8 atoms, 150 k-points) to 52 s (16 atoms, 84 k-points) on 4 vCPUs (Intel Xeon 6975P-C), summing to 83 s.", "r²SCAN relaxation in a fixed cell, 7 runs (12 k-points, cell with vacuum): from 52 s (32 atoms, 7 steps) to 4.4 min (64 atoms, 13 steps) on 16 vCPUs (AMD EPYC), summing to 14 min.", "r²SCAN single point with band energies, 3 runs (cell with vacuum): from 91 s (48 atoms, 15 k-points, bands at 22 k-points) to 2.7 min (64 atoms, 12 k-points, bands at 17 k-points) on 16 vCPUs, summing to 6.5 min.", "r²SCAN single point with band energies, 2 runs (8 atoms, bands at 1 k-point): 12 s (75 k-points) and 15 s (100 k-points) on 4 vCPUs (AMD EPYC).", "HSE06 single point with band energies (8 atoms, 75 k-points, bands at 2 k-points): 24 s on 16 vCPUs (AMD EPYC).", "HSE06 single point, 3 runs (6 k-points, cell with vacuum): from 75 s (32 atoms) to 2.9 min (48 atoms) on 16 vCPUs (AMD EPYC), summing to 6.3 min.", "Together these used 19 vCPU-hours.", "These runs were for 6 cuts of its faces together."]}}